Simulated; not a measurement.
{"formula": "CdAl4Sb4S", "space_group": "R3m", "property": "doping limits", "method": {"name": "r²SCAN+rVV10 supercells of the charged native defects, at one k-point, corrected for their size, and set against HSE06's band edges", "program": "VASP 6.6.1, with our DFT code for the band edges and the permittivity, and pydefect 0.10.1 for the correction", "known_error": "Where two crystals' limits differed by 0.75 eV or more, the one with the lower value had reached the higher measured carrier density in 26 of 26 p-type pairs, mostly against three oxides, and 36 of 47 n-type ones, and in wide gaps the limits can be too hopeful by 0.7 eV or more."}, "notes": ["A limit is the Fermi level at which the first of these native defects costs nothing, and says nothing of whether a dopant dissolves or is shallow.", "The remaining notes are on the crystal's structure and ground state.", "Without spin–orbit coupling, a narrow gap in r²SCAN+rVV10 of a compound of Sb, Te, Hg or Tl can be too wide as well as too narrow.", "With spin–orbit coupling a gap in r²SCAN+rVV10 is usually too narrow, so it needn't be nearer the real one than the gap without."], "caution": "Some of these results are doubtful; see the notes after them.", "structure": {"cell": {"a": 4.325, "c": 52.529}, "sites": [["Cd", "3a", 0, 0, 0], ["Al", "3a", 0, 0, 0.1961], ["Al", "3a", 0, 0, 0.3936], ["Al", "3a", 0, 0, 0.5973], ["Al", "3a", 0, 0, 0.7948], ["Sb", "3a", 0, 0, 0.1452], ["Sb", "3a", 0, 0, 0.5465], ["Sb", "3a", 0, 0, 0.744], ["Sb", "3a", 0, 0, 0.9475], ["S", "3a", 0, 0, 0.3504]], "relaxed_in": "r²SCAN+rVV10", "starting_structure": "a calculated one, made by putting other elements into a structure from the Materials Project or the Crystallography Open Database and relaxing it with the learned potential PET-OMat"}, "values": {"host_band_gap_eV": 1.34, "p_type_limit_above_valence_band_eV": 0.04, "n_type_limit_below_conduction_band_eV": 0.53, "growth_for_these_limits": "the only one that competing phases leave"}, "ground_state": {"method": "r²SCAN+rVV10", "program": "our DFT code", "energy_above_hull_meV_per_atom": 16, "magnetic_order": "none"}, "notes_on_the_results": {"notes": ["The limits are from vacancies of Cd, Al, Sb and S; interstitial Cd, Al, Sb and S; the antisites S on Sb, S on Cd, S on Al, Sb on Cd, Sb on Al, Cd on S, Cd on Sb, Al on S, Al on Cd, Sb on S, Cd on Al and Al on Sb. Of the sites of Al and Sb, only three each were calculated. Net charges are in brackets, with any spin. With its electrons paired, each is taken at its usual charges, or, if it has none, at growing charges of both signs, up to one that is too great for it, and beyond 4 only as far as its ions' full charges lead. Unpaired electrons are tried where one of those states has a level for them. A listed state needn't be the defect's stable one anywhere in the gap, and at a high charge may include carriers that the host traps beside it. The supercell has 70 atoms, and its images lie 11.4 Å apart. There, at one mean-value k-point, away from Γ, VASP relaxed 159 defect structures with PBEsol, and then, with r²SCAN+rVV10, each defect's best at each charge that it held. A relaxation stops, often at its first step in the second functional, once it is predicted to gain under 4 meV more in the first or 8 meV in the second, and that gain is counted. One that runs out of steps may have up to 50 meV left. The size correction (after Kumagai and Oba) uses a static permittivity of 11.3.", "Aligned by the mean electrostatic potential, HSE06's valence-band top lies 0.20 eV below r²SCAN+rVV10's, and its conduction-band bottom 0.18 eV above r²SCAN+rVV10's, whose gap is 0.97 eV with the supercell's settings. These values leave out spin–orbit coupling, which narrows the ground state's gap by 0.20 eV. The chemical potentials are bounded by the crystal's competing phases, calculated in our DFT code with r²SCAN+rVV10 at 0 K. Any lower form of its own formula is ignored. These energies put the crystal 16 meV per atom above its competing phases of other formulas, which is within the functional's error, so it is taken as level with them, which narrows the chemical potentials' range or fixes them.", "p-type limit: 0.04 eV, counted from the valence-band top into the gap. With the Fermi level there, Al on Cd (+) costs nothing. By HSE06's edges that is too near the edge to tell whether p-type doping is hindered. This is with chemical potentials, counted from the elements at 0 K, of 0.00 eV for Cd, −0.31 eV for Al, −0.16 eV for Sb and −1.89 eV for S, in equilibrium with elemental Cd, solid Al₂S₃ from the Materials Project, solid AlSb from the Materials Project and solid CdSb from the Materials Project.", "In that growth, with the Fermi level at the valence-band top, the formation energies, in the order in which the donors would pin it, are −0.04 eV for Al on Cd (+), 0.41 eV for Sb on Al (2+), 0.34 eV for S on Sb (+), 0.90 eV for interstitial Cd (2+), 1.78 eV for interstitial Al (3+), 1.21 eV for Cd on S (2+), 2.23 eV for interstitial Sb (3+), 1.56 eV for the S vacancy (2+), 2.43 eV for Cd on Sb (3+), 1.76 eV for interstitial Al (2+, spin 1/2), 0.91 eV for Sb on Al (+, spin 1/2), 2.88 eV for the Sb vacancy (3+), 2.89 eV for Al on S (3+), 2.32 eV for Cd on Sb (2+, spin 1/2), 2.56 eV for interstitial Sb (2+, spin 1/2), 3.01 eV for the Sb vacancy (2+, spin 1/2), 3.09 eV for Al on S (2+, spin 1/2), 1.58 eV for interstitial Cd (+, spin 1/2), 1.66 eV for Cd on S (+, spin 1/2), 3.32 eV for S on Al (2+, spin 1/2), 1.75 eV for the S vacancy (+, spin 1/2), 1.82 eV for Sb on Cd (+), 2.00 eV for interstitial Al (+), 2.17 eV for interstitial Sb (+), 2.47 eV for Cd on Sb (+), 2.98 eV for Al on S (+, spin 1), 3.01 eV for the Sb vacancy (+) and 3.23 eV for S on Al (+). Where a defect costs more at a greater charge, by these energies it never takes that charge with the Fermi level in the gap. Al on Cd (+) has 3 S at 2.37 Å and 1 Sb at 2.70 Å, where Cd had 3 S at 2.65 Å and 1 Sb at 2.76 Å.", "n-type limit: 0.53 eV, counted from the conduction-band bottom into the gap. With the Fermi level there, Sb on S (−) costs nothing. This is in the same growth.", "In that growth, with the Fermi level at the conduction-band bottom, the formation energies, in the order in which the acceptors would pin it, are −0.53 eV for Sb on S (−), −0.38 eV for Cd on Al (−), 0.11 eV for the Cd vacancy (2−), 0.88 eV for the Al vacancy (3−), 1.41 eV for the S vacancy (3−, spin 1/2), 0.98 eV for the S vacancy (2−), 1.01 eV for the Al vacancy (2−, spin 1/2), 2.39 eV for Al on S (3−), 1.74 eV for interstitial S (2−), 3.59 eV for Cd on S (4−), 2.73 eV for Cd on S (3−, spin 1/2), 1.83 eV for Al on Sb (2−), 2.76 eV for the Sb vacancy (3−), 1.91 eV for Cd on S (2−), 2.97 eV for interstitial Sb (3−), 3.02 eV for Cd on Sb (3−), 2.07 eV for Al on S (2−, spin 1/2), 2.47 eV for Cd on Sb (2−, spin 1/2), 1.25 eV for the S vacancy (−, spin 1/2), 2.65 eV for the Sb vacancy (2−, spin 1/2), 1.34 eV for the Cd vacancy (−, spin 1/2), 2.97 eV for interstitial Sb (2−, spin 1/2), 2.06 eV for Cd on S (−, spin 1/2), 2.16 eV for Al on S (−), 2.16 eV for interstitial Sb (−), 2.19 eV for Al on Sb (−, spin 1/2), 2.44 eV for the Sb vacancy (−), 2.48 eV for Cd on Sb (−) and 2.62 eV for interstitial S (−, spin 1/2). Where a defect costs more at a greater charge, by these energies it never takes that charge with the Fermi level in the gap. Sb on S (−) has 1 Al at 2.55 Å and 3 Cd at 2.74 Å, where S had 1 Al at 2.27 Å and 3 Cd at 2.65 Å.", "S on Cd (4+), S on Cd (2+), S on Cd (3+), S on Cd (+), S on Al (3+), Sb on Cd (3+), Sb on Cd (2+), Cd on S (4+), Cd on S (3+), Cd on Sb (5+), Cd on Sb (4+), Al on S (5+) and Al on S (4+) are left out, since each doesn't hold that charge here, and takes electrons from the valence band or from distant atoms. Whether a defect holds a charge was tested only in PBEsol or r²SCAN, so a state that is left out might be held with the Fermi level between r²SCAN's band edge and HSE06's. The p-type limit lies beyond r²SCAN's own band edge, so such a state could pin the Fermi level sooner. A hole or an electron in a wide orbital that is made of a band's own states is taken to move with that band's edge from r²SCAN to HSE06. The formation energies above include that change, which is 0.20 eV for Al on S (+, spin 1), 0.20 eV for Al on S (2+, spin 1/2), 0.20 eV for the Cd vacancy (−, spin 1/2), 0.35 eV for Cd on S (4−) and 0.18 eV for Cd on S (3−, spin 1/2)."]}, "run_times": {"this_property": ["Our DFT code, r²SCAN single point, 2 runs (10 atoms): 10 s (49 k-points) and 15 s (169 k-points) on 4 vCPUs (AMD EPYC).", "Our DFT code, r²SCAN single point with band energies, 2 runs (10 atoms, 49 k-points): 8 s (bands at 3 k-points) and 13 s (bands at 28 k-points) on 4 vCPUs (AMD EPYC).", "Our DFT code, HSE06 single point (10 atoms, 64 k-points): 55 s on 16 vCPUs (Intel Xeon).", "Our DFT code, r²SCAN single point with band energies (10 atoms, 100 k-points, bands at 4 k-points): 16 s on 4 vCPUs (Intel Xeon Platinum 8124M).", "Our DFT code, r²SCAN DFPT Γ-point phonons, permittivity and Born charges with their ground state (10 atoms, 100 k-points, 200-point k-mesh for the density and further k-points of its own for the field's response): 5.7 min on 4 vCPUs (Intel Xeon 6975P-C).", "pydefect, finite-size charge corrections, 217 runs: 1 to 4 s each on 4 vCPUs, summing to 8.1 min.", "Its runs, timed or not, include those on the perfect crystal, and any on an element, but not those behind its hull of competing phases."]}}